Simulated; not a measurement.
{"formula": "YNi", "space_group": "Cmcm", "property": "optical response and colour of a metal", "method": {"name": "r²SCAN", "program": "dft", "known_error": "In our tests on 21 metals, its reflectance near 633 nm missed the measured one by 4 percentage points in the median, but by 19 to 28 in copper, TiN and AuAl₂, and in an earlier test by 38 in VN."}, "notes": ["The spectrum is that of independent particles, without local fields or spin–orbit coupling. The free electrons' damping isn't calculated, but taken as 0.1 eV. The transitions between bands are smeared by 0.1 eV, and their lifetimes, which would smooth peaks and dips, are left out.", "A reflectance is a flat surface's at normal incidence, and the colour is that of its mirror reflection in daylight. They and ε are means over polarisations. The film is free-standing and has that mean ε, and the sunlight is AM1.5G. The sphere is far smaller than the wavelength, and a value for a range is a mean over photon energy.", "The lowest plasmon is taken as the first energy at which ε₁ rises through zero with an ε₂ under 2, or under 5 if that zero is sharp. The strongest peak of energy loss can lie far higher. Over 8 eV ε₁ often grazes zero, so the plasmon can be many eV wide, and another zero could have counted. Its energy hasn't been tested against measurement."], "values": {"unscreened_plasma_energy_of_free_electrons_eV": 4.29, "least_unscreened_plasma_energy_over_polarisations_eV": 3.25, "polarisation_of_plasmon_and_onset": "along c", "lowest_plasmon_eV": 13.23, "interband_onset_eV": null, "reflectance_percent": {"450 nm": 56, "550 nm": 58, "633 nm": 61, "650 nm": 61}, "permittivity_at_633_nm": {"ε1": -6.3, "ε2": 20}, "interband_ε2": {"0.5 eV": 36, "0.75 eV": 29, "1 eV": 37, "1.25 eV": 32, "1.5 eV": 28, "2 eV": 19, "3 eV": 11, "5 eV": 5.0}, "plasmonic_quality_−ε1/ε2_at_633_nm": 0.31, "colour_CIELAB": {"L*": 81, "a*": 0, "b*": 2, "C*": 2}, "sunlight_absorbed_by_an_opaque_piece_percent": 39, "daylight_through_a_10_nm_film_percent": 24, "width_of_hyperbolic_range_eV": 0.0, "absorption_of_a_small_sphere_in_water_um2_per_um3": {"400 to 700 nm": 18, "700 to 1350 nm": 4.7}, "mean_interband_ε2_from_800_to_2500_nm": 32}, "structure": {"cell": {"a": 3.818, "b": 10.369, "c": 4.062}, "sites": [["Y", "4c", 0, 0.1397, 0.25], ["Ni", "4c", 0, 0.4317, 0.25]], "relaxed_in": "r²SCAN", "starting_structure": "a calculated one from the Alexandria database"}, "ground_state": {"method": "r²SCAN", "program": "dft", "energy_above_hull_meV_per_atom": 0, "magnetic_order": "none"}, "notes_on_the_results": {"notes": ["The free electrons' plasma energy is 4.29 eV (4.4 along a, 3.3 along b and 5.0 along c). The plasmon is given for light polarised along c, where the crystal conducts best. That polarisation's ε₁ first rises through zero at 6.30 eV, but with an ε₂ of 4.3 that is too damped to count as a plasmon. With such a loss a zero counts only if its width is under a fifth of its energy, and this one's width is 5.86 eV. The lowest zero that is sharp, or has little loss, is the plasmon at 13.23 eV.", "Up to 8 eV, the mean ε₂ of the transitions between bands has local peaks of 37 at 0.5 eV and 37 at 1.1 eV. For light polarised along c, the ε₂ of the transitions between bands is already over 1 at 0.3 eV, the lowest energy that is looked at, so no onset is given. A clear window, in which it stays under 1 just above the plasmon, is looked for only where the plasmon lies under 5 eV.", "At 633 nm, depending on the polarisation, it reflects 58% along a, 59% along b and 65% along c, a contrast of 7 points.", "The absorption of a small sphere of it in water has no strong, clear peak between 0.5 and 5 eV, but rises to 88 μm² per μm³ by 5 eV. The sphere's plasmon needs ε₁ near −3.5 and a small ε₂.", "From 0.48 eV to 1.16 eV, ε₁ is negative for one polarisation and positive for another, and that is the widest of several such stretches. But to count as hyperbolic it has to be larger in size than ε₂ in both, and no such range is 0.05 eV wide. Within that stretch it comes nearest at 0.78 eV, where ε is −12 + 30i along a, 14 + 35i along b and −10 + 33i along c."]}, "run_times": {"this_property": ["r²SCAN single point with independent-particle optics (4 atoms, 756 k-points, 378-point k-mesh for the optics, 74 bands, k·p interpolation between the k-points): 44 s on 4 vCPUs (AMD EPYC)."]}}